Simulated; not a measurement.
{"material": "amorphous Sc₀.₉Mg₀.₁O₁.₄₅ on monolayer MoTe₂", "family": "amorphous insulators on monolayer channels", "design": {"channel": "MoTe2", "host": "Sc", "guest": "Mg", "share": 0.1, "nitrogen": 0}, "what": "one cell of amorphous Sc₀.₉Mg₀.₁O₁.₄₅", "formula": "Mg4Sc40O64", "method": "Quenched from the melt with the learned potential PET-MAD, which also gave the vibrations, and relaxed with its cell in r²SCAN (our DFT code). The gap with vibrations is from one snapshot, so its difference from the gap at rest is noisy. A gap is at Γ. It passes over one filled level for every 20 anions, and up to as many empty ones that are spread over fewer than ten atoms. Our DFT code is version 0.2.0, and VASP is version 6.6.1, in our patched build r10. PET-MAD gives forces in two ways, as the gradient of its energy and by a quicker direct prediction, which needn't agree with it. This cell was quenched with the gradient, and the glasses in the method's own check against measurements with the direct forces. The optical permittivity is from r²SCAN in VASP.", "check_against_measurements": {"summary": "This method failed its check, against 20 barriers for holes by photoemission on MoS₂ and WS₂ of one or more layers. A change of insulator was 1.31 eV off (root mean square), where 0.5 was allowed and predicting no change gives 1.28. The values were 1.0 eV off, and the worst, one each of TiO₂ and ZnO, 2.5 eV. Three changes of channel on silica were 0.95 eV off, against 0.57. Six conduction edges by internal photoemission were from 0.4 eV too low to 1.4 eV too high. These figures are from before hydrogen was tethered to the anions in the melt. The channel's gap, which the barrier for electrons subtracts, is unchecked, as are the density, the permittivity and the bonds.", "properties": {}}, "caveats": ["By our own rule, a cell is partly crystallised if its cations' strongest Bragg peak is over half a perfect crystal's. Glassy ones have 0.15 to 0.4 of it, and some lie between.", "The hybrid's gaps of these glasses can miss those of real films by about 2 eV either way. Silica's is 9.9 eV against a measured 8.9 (Afanas'ev and Stesmans, 2000)."], "quench_ps": 14.1, "partly_crystallised": false, "density_g_cm3": 3.725, "optical_permittivity_zz": 4.194, "gap_ev": {"r2scan": 4.285, "hse06": 5.524, "dielectric_dependent_pbe0": 6.173, "dielectric_dependent_pbe0_with_vibrations": 6.163}, "cations": {"Mg": {"anions_around": 4.75, "median_bond_angstrom": 2.032}, "Sc": {"anions_around": 6.025, "median_bond_angstrom": 2.11}}, "largest_force_left_ev_angstrom": 0.039, "structure_from_learned_potential": {"lattice_angstrom": [[10.925, 0.0, 0.0], [0.0, 10.925, 0.0], [0.0, 0.0, 10.925]], "sites_fractional": [["Sc", 0.3356, 0.3952, 0.4111], ["O", 0.6844, 0.9081, 0.738], ["O", 0.0189, 0.8793, 0.2125], ["Sc", 0.8235, 0.3481, 0.8687], ["Sc", 0.1285, 0.2074, 0.373], ["O", 0.0664, 0.0283, 0.4056], ["O", 0.8689, 0.6874, 0.7242], ["Sc", 0.5303, 0.596, 0.0828], ["O", 0.5157, 0.2962, 0.9299], ["O", 0.3653, 0.7892, 0.8861], ["O", 0.3879, 0.7013, 0.1354], ["O", 0.2781, 0.2911, 0.2803], ["O", 0.8732, 0.5176, 0.5101], ["O", 0.1101, 0.7455, 0.8993], ["Sc", 0.8419, 0.1549, 0.5879], ["Mg", 0.3695, 0.3776, 0.0438], ["Sc", 0.5071, 0.6457, 0.5359], ["O", 0.7443, 0.3655, 0.2349], ["Sc", 0.5716, 0.0206, 0.6404], ["Sc", 0.8209, 0.8418, 0.6414], ["O", 0.2214, 0.9951, 0.6085], ["Sc", 0.1715, 0.0941, 0.0229], ["Sc", 0.3728, 0.1469, 0.2157], ["Sc", 0.1765, 0.945, 0.2706], ["O", 0.0972, 0.1201, 0.1939], ["O", 0.9876, 0.762, 0.4844], ["O", 0.3226, 0.2039, 0.0411], ["Sc", 0.8207, 0.5227, 0.1219], ["O", 0.5017, 0.4241, 0.1613], ["O", 0.7937, 0.8243, 0.2924], ["O", 0.2062, 0.4467, 0.0637], ["O", 0.6291, 0.4999, 0.5107], ["Sc", 0.5938, 0.324, 0.5891], ["Sc", 0.912, 0.0635, 0.8878], ["O", 0.8059, 0.9407, 0.0126], ["Sc", 0.8581, 0.6743, 0.3959], ["O", 0.7111, 0.7383, 0.5141], ["O", 0.8685, 0.6836, 0.0496], ["O", 0.1078, 0.5188, 0.6169], ["Sc", 0.9051, 0.9726, 0.3197], ["Mg", 0.278, 0.4621, 0.6953], ["O", 0.4497, 0.3974, 0.6838], ["Mg", 0.3379, 0.6794, 0.3077], ["Sc", 0.6482, 0.1725, 0.3464], ["Sc", 0.9391, 0.2311, 0.136], ["Sc", 0.0617, 0.9205, 0.553], ["O", 0.7748, 0.2006, 0.9968], ["Sc", 0.1023, 0.5026, 0.2101], ["O", 0.5299, 0.0034, 0.9543], ["O", 0.964, 0.4507, 0.8043], ["Sc", 0.5457, 0.4598, 0.8275], ["Sc", 0.1449, 0.9093, 0.81], ["Sc", 0.2632, 0.1625, 0.6704], ["O", 0.5135, 0.3009, 0.4096], ["Sc", 0.7532, 0.5659, 0.6418], ["O", 0.4677, 0.7831, 0.404], ["O", 0.2316, 0.2875, 0.526], ["O", 0.8542, 0.9828, 0.5118], ["O", 0.9449, 0.4051, 0.0473], ["O", 0.8026, 0.1053, 0.2416], ["O", 0.4369, 0.1305, 0.7019], ["O", 0.3321, 0.6148, 0.593], ["O", 0.6701, 0.6165, 0.2127], ["O", 0.1493, 0.7717, 0.6669], ["O", 0.2994, 0.9733, 0.1249], ["O", 0.2291, 0.8111, 0.4013], ["O", 0.5583, 0.1668, 0.1797], ["O", 0.5804, 0.6335, 0.7276], ["O", 0.0186, 0.328, 0.2769], ["O", 0.3144, 0.05, 0.3615], ["Sc", 0.156, 0.6547, 0.5049], ["O", 0.2498, 0.0638, 0.8489], ["Sc", 0.3575, 0.9193, 0.4843], ["Sc", 0.6296, 0.3172, 0.0786], ["Sc", 0.5577, 0.794, 0.8129], ["O", 0.0508, 0.9629, 0.9612], ["O", 0.6731, 0.1646, 0.657], ["Sc", 0.4389, 0.8659, 0.0563], ["Sc", 0.2551, 0.6358, 0.9865], ["O", 0.1781, 0.3052, 0.765], ["O", 0.1957, 0.5373, 0.8406], ["O", 0.5789, 0.0193, 0.448], ["O", 0.5912, 0.9064, 0.1811], ["O", 0.9265, 0.5505, 0.2756], ["O", 0.9824, 0.2593, 0.5062], ["O", 0.4437, 0.5485, 0.3768], ["Sc", 0.8807, 0.3817, 0.3893], ["Sc", 0.0371, 0.3544, 0.6539], ["O", 0.7499, 0.2673, 0.4646], ["O", 0.5952, 0.7471, 0.9893], ["Sc", 0.1003, 0.3854, 0.9255], ["O", 0.4226, 0.5307, 0.9469], ["Sc", 0.4262, 0.1373, 0.8924], ["O", 0.2048, 0.5448, 0.3588], ["Sc", 0.0161, 0.7895, 0.0542], ["Sc", 0.0439, 0.6281, 0.7656], ["Sc", 0.6748, 0.0481, 0.0753], ["Mg", 0.3219, 0.7425, 0.7166], ["O", 0.9762, 0.9569, 0.726], ["O", 0.6945, 0.4645, 0.982], ["O", 0.9048, 0.2138, 0.7539], ["O", 0.4537, 0.8531, 0.6465], ["Sc", 0.7348, 0.7901, 0.1081], ["O", 0.7074, 0.4076, 0.7333], ["O", 0.0268, 0.2011, 0.9701], ["Sc", 0.6253, 0.8597, 0.3657], ["Sc", 0.5951, 0.4638, 0.326], ["O", 0.1337, 0.6667, 0.1278]]}, "structure_after_r2scan": {"lattice_angstrom": [[10.983, 0.034, 0.09], [0.034, 10.925, 0.268], [0.09, 0.268, 10.853]], "sites_fractional": [["Sc", 0.346, 0.3853, 0.3986], ["O", 0.6722, 0.9013, 0.7342], ["O", 0.0192, 0.8835, 0.2078], ["Sc", 0.8225, 0.3497, 0.8744], ["Sc", 0.1356, 0.2017, 0.3692], ["O", 0.0642, 0.0248, 0.4], ["O", 0.8691, 0.6861, 0.7218], ["Sc", 0.5307, 0.5925, 0.0786], ["O", 0.5358, 0.2892, 0.9268], ["O", 0.3624, 0.785, 0.8871], ["O", 0.3888, 0.697, 0.1354], ["O", 0.2927, 0.291, 0.2611], ["O", 0.8851, 0.5016, 0.5244], ["O", 0.1075, 0.7504, 0.8955], ["Sc", 0.8483, 0.1465, 0.5972], ["Mg", 0.3525, 0.3782, 0.0819], ["Sc", 0.5054, 0.6298, 0.5393], ["O", 0.7449, 0.3614, 0.2387], ["Sc", 0.5633, 0.0221, 0.6386], ["Sc", 0.8106, 0.8399, 0.6421], ["O", 0.2121, 0.0, 0.6087], ["Sc", 0.1746, 0.0973, 0.0164], ["Sc", 0.3759, 0.1352, 0.2059], ["Sc", 0.1748, 0.9433, 0.2672], ["O", 0.1071, 0.124, 0.1901], ["O", 0.9913, 0.7627, 0.4736], ["O", 0.3245, 0.2095, 0.0307], ["Sc", 0.8195, 0.5219, 0.1211], ["O", 0.503, 0.4221, 0.1703], ["O", 0.7926, 0.8185, 0.2909], ["O", 0.1941, 0.4522, 0.0662], ["O", 0.6409, 0.4965, 0.5094], ["Sc", 0.5961, 0.3178, 0.5972], ["Sc", 0.9127, 0.0691, 0.8926], ["O", 0.8047, 0.9453, 0.0114], ["Sc", 0.8614, 0.672, 0.3991], ["O", 0.7168, 0.7328, 0.5168], ["O", 0.8684, 0.6863, 0.0503], ["O", 0.1089, 0.5251, 0.618], ["Sc", 0.9038, 0.9657, 0.3202], ["Mg", 0.2744, 0.4654, 0.6924], ["O", 0.4501, 0.4073, 0.6812], ["Mg", 0.347, 0.6788, 0.3113], ["Sc", 0.6549, 0.1741, 0.3499], ["Sc", 0.9419, 0.2314, 0.1387], ["Sc", 0.0541, 0.9213, 0.5547], ["O", 0.7784, 0.2035, 0.0047], ["Sc", 0.0998, 0.508, 0.2161], ["O", 0.5263, 0.0115, 0.956], ["O", 0.9623, 0.4558, 0.8063], ["Sc", 0.541, 0.457, 0.8301], ["Sc", 0.1442, 0.9183, 0.8042], ["Sc", 0.2584, 0.1665, 0.6659], ["O", 0.5223, 0.3, 0.4168], ["Sc", 0.7565, 0.562, 0.6443], ["O", 0.4718, 0.7794, 0.4121], ["O", 0.2389, 0.2815, 0.5101], ["O", 0.8537, 0.9781, 0.5113], ["O", 0.9396, 0.4044, 0.0459], ["O", 0.8062, 0.1042, 0.245], ["O", 0.4366, 0.1467, 0.6902], ["O", 0.3291, 0.6231, 0.5925], ["O", 0.6686, 0.6142, 0.2086], ["O", 0.1444, 0.7765, 0.6618], ["O", 0.3012, 0.9726, 0.1226], ["O", 0.2361, 0.8098, 0.396], ["O", 0.5604, 0.1641, 0.1844], ["O", 0.579, 0.6295, 0.7264], ["O", 0.0222, 0.3258, 0.2781], ["O", 0.3093, 0.0504, 0.3594], ["Sc", 0.1579, 0.6573, 0.4989], ["O", 0.2534, 0.0672, 0.844], ["Sc", 0.3542, 0.9161, 0.4847], ["Sc", 0.6288, 0.3181, 0.0828], ["Sc", 0.548, 0.786, 0.8078], ["O", 0.0545, 0.9681, 0.9586], ["O", 0.6758, 0.1549, 0.6631], ["Sc", 0.4389, 0.8641, 0.0534], ["Sc", 0.2534, 0.6366, 0.9873], ["O", 0.1725, 0.3115, 0.7556], ["O", 0.1982, 0.5439, 0.838], ["O", 0.5797, 0.0174, 0.4473], ["O", 0.5889, 0.9033, 0.1804], ["O", 0.9217, 0.5465, 0.2801], ["O", 0.9892, 0.2521, 0.5126], ["O", 0.4482, 0.544, 0.3828], ["Sc", 0.8842, 0.3752, 0.3945], ["Sc", 0.0238, 0.3663, 0.6505], ["O", 0.7556, 0.2603, 0.4712], ["O", 0.593, 0.7507, 0.9872], ["Sc", 0.1003, 0.3882, 0.9228], ["O", 0.4186, 0.5229, 0.9545], ["Sc", 0.4299, 0.1492, 0.8845], ["O", 0.2095, 0.5438, 0.3572], ["Sc", 0.0142, 0.7938, 0.0521], ["Sc", 0.0435, 0.6342, 0.7647], ["Sc", 0.6694, 0.0498, 0.0719], ["Mg", 0.3128, 0.7401, 0.719], ["O", 0.9696, 0.9693, 0.7248], ["O", 0.6903, 0.4714, 0.9861], ["O", 0.8992, 0.2204, 0.7591], ["O", 0.4417, 0.862, 0.6518], ["Sc", 0.7308, 0.7886, 0.1067], ["O", 0.7044, 0.4045, 0.7382], ["O", 0.029, 0.206, 0.9691], ["Sc", 0.6256, 0.8586, 0.368], ["Sc", 0.6024, 0.4645, 0.3284], ["O", 0.1321, 0.6721, 0.1284]]}, "run_times": ["r²SCAN and HSE06 on the channel in our DFT code, 2 runs (3 to 12 atoms): 17 to 235 s each on 16 vCPUs (AMD EPYC, Intel Xeon).", "melt and quench of the film with PET-MAD, 16 runs (159 atoms): 1,037 to 3,453 s each on 4 vCPUs (AMD EPYC, Intel Xeon).", "relaxation of the sheet on the film with PET-MAD and D3, 16 runs (195 atoms): 449 to 844 s each on 4 vCPUs (AMD EPYC).", "r²SCAN+rVV10 relaxation of the stack in our DFT code, 15 runs (195 atoms): 122 to 194 s each on 16 vCPUs (AMD EPYC).", "melt, quench and vibrations of the glass with PET-MAD, on its energy's gradient, 6 runs (108 atoms): 1,767 to 1,915 s each on 4 vCPUs (Intel Xeon).", "r²SCAN relaxation of the glass in our DFT code, 6 runs (108 atoms): 91 to 303 s each on 16 vCPUs (AMD EPYC, Intel Xeon).", "levels of the glass in our DFT code, once with HSE06 and twice with dielectric-dependent PBE0, 6 runs (108 atoms): 228 to 357 s each on 16 vCPUs (AMD EPYC).", "r²SCAN+rVV10 relaxation of the stack in our DFT code, with no result as it stopped with an error, 2 runs: 103 to 145 s each on 16 vCPUs (AMD EPYC)."]}